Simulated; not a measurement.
{"formula": "LaCu3Ga2", "space_group": "P6_3/mmc", "property": "electric field gradients and quadrupole couplings", "method": {"name": "r²SCAN", "program": "dft", "known_error": "In our tests on 74 crystals, 83 quadrupole couplings of various elements lay typically 10% from the measured ones, and within 25% four times in five, though small ones can be far off."}, "notes": ["The gradients are for atoms at rest. Vzz is the tensor's principal value of largest size. A coupling is the size of eQVzz/h, for the isotope's tabulated quadrupole moment Q (Stone, IAEA, INDC(NDS)-0833, 2021). A site's number counts its element's sites in the structure's order."], "caution": "Some of these results are doubtful; see the notes after them.", "values": {"sites": {"La": {"Vzz_1e21_V_per_m2": -4.34, "asymmetry": 0.0, "isotope": "139La", "quadrupole_coupling_size_MHz": 21.6, "highest_NQR_line_MHz": 4.63}, "Cu1": {"Vzz_1e21_V_per_m2": 1.99, "asymmetry": 0.0, "Vzz_axis": "along c", "isotope": "63Cu", "quadrupole_coupling_size_MHz": 10.6, "highest_NQR_line_MHz": 5.29}, "Cu2": {"Vzz_1e21_V_per_m2": 0.99, "asymmetry": 0.0, "Vzz_axis": "along c (towards a neighbouring Ga)", "isotope": "63Cu", "quadrupole_coupling_size_MHz": 5.29, "highest_NQR_line_MHz": 2.65}, "Ga": {"Vzz_1e21_V_per_m2": 0.22, "asymmetry": 0.0, "isotope": "69Ga", "quadrupole_coupling_size_MHz": 0.918, "highest_NQR_line_MHz": 0.459}}}, "structure": {"cell": {"a": 4.147, "c": 14.024}, "sites": [["La", "2b", 0, 0, 0.25], ["Cu", "2a", 0, 0, 0], ["Cu", "4f", "1/3", "2/3", 0.0736], ["Ga", "4f", "1/3", "2/3", 0.6023]], "relaxed_in": "r²SCAN", "starting_structure": "a calculated one from the Alexandria database"}, "ground_state": {"method": "r²SCAN", "program": "dft", "energy_above_hull_meV_per_atom": 55, "magnetic_order": "none"}, "notes_on_the_results": {"notes": ["At Cu1, a coarser mesh of k-points changes the gradient by 10%.", "At Cu2, a coarser mesh of k-points changes the gradient by 8%.", "By Löwdin's projections, Cu1's d orbitals hold 9.73 electrons, and dxy + dx²−y² − (dxz + dyz)/2 − dz² is 0.00, with z along the axis of Vzz; Cu2's d orbitals hold 9.70 electrons, and dxy + dx²−y² − (dxz + dyz)/2 − dz² is 0.00, with z along the axis of Vzz. These counts move charge from anions to cations, so they compare only between sites with like neighbours, and to about 0.03 electron. A positive imbalance makes Vzz more positive, but uneven p orbitals, which aren't counted, often outweigh it.", "At La and Ga, a coarser mesh of k-points may change the gradient by up to a quarter, or by 0.04 × 10²¹ V/m² where it is small.", "The remaining notes are on the crystal's structure and ground state.", "Another structure of this formula, one built by analogy with a form of CeCu₃Ga₂, in space group Cmmm, lies 41 meV per atom below the crystal."]}, "run_times": {"this_property": ["r²SCAN single point with electric field gradients (12 atoms, 1,125 k-points): 15 s on 16 vCPUs (Intel Xeon).", "r²SCAN single point with electric field gradients (12 atoms, 576 k-points): 49 s on 4 vCPUs (Intel Xeon).", "r²SCAN single point (12 atoms, 576 k-points): 74 s on 4 vCPUs (Intel Xeon).", "Together these used 12 vCPU-minutes."]}}